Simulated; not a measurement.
{"step": "SiH3SiH2* → SiH3* + SiH2*", "face": "ScSi(010)", "about": "Part of a network of reactions for the thermal atomic layer deposition of ScSi on itself. The slab was cut from the crystal at rev-vdW-DF2's lattice (a = 3.975, b = 9.870, c = 3.658 Å), and is 7.6 Å thick, with its lowest 50% of atoms held and Sc and Si outermost. In rev-vdW-DF2 it had the lowest surface energy of 26 endings of 9 low-index faces that aren't polar, each in its smallest cell, at chemical potentials midway between those of the film's equilibria with its two neighbouring solids. In rev-vdW-DF2's tests of this slab with Cl, CO and an adatom, a finer k-mesh than the energies' moved an energy of adsorption by up to 0.01 eV (0.6%), a wider cell (where the site was the same) by 0.007 eV (0.3%), and more held layers by 0.02 eV (1.1%), where the percentages are of those energies' mean size. Its low work function can bring the program's warning of density in the vacuum, but 7.5 Å more vacuum moved the energies of HN(CH₃)₂, CH₃ and Br by at most 0.001 eV (0.1% of their binding).", "method": "Plane-wave PAW DFT in our DFT code. rev-vdW-DF2 made the structures and vibrations, from starts that learned potentials proposed, and r²SCAN+rVV10, optB88-vdW and RPBE are single points on those structures. optB88-vdW is close kin to rev-vdW-DF2, so their agreement shows little, and RPBE has no dispersion, so it binds large fragments too weakly. A star marks what is adsorbed. Each fragment is alone in its cell on a clean face, where a film that grows is crowded and rough. Energies are electronic, with no zero-point energy unless they say so. The slab is Sc32Si32, with its lowest 32 atoms held, in a cell of 1.16 nm² by 25 Å, with a dipole correction. Its k-mesh is 2×2 shifted for structures and 3×3 for energies, which are extrapolated from a Gaussian smearing of 0.2 eV. Each energy had a search for lower electronic states. rev-vdW-DF2's also tested for a magnet, and the other methods have spin only where it found one. Wavenumbers are with the slab held still, so by the reduced mass the stretch of a bond to one of its atoms is too low, by up to about half where that atom is much the lighter. Reactants and products are each at their lowest found, and apart, from runs that aren't among those timed here. Atoms count as bonded within 1.22 times the sum of their covalent radii plus 0.1 Å, and hollows of different stacking aren't told apart.", "search": "The learned potential PET-MAD began 18 scans and 40 guesses with the bonds half made, and refined the lowest, which it also tried at 24 other places. Another learned potential climbed from 32 copies of the lowest tops. DFT tried 2 of the lowest paths, and a lower one may exist. Moves between sites and conformers are taken to be faster than the step. One calculator jumped between all these structures, which is the likely cause of any warning on its trajectory's energy.", "known_errors": ["Against 15 barriers of small molecules on Ru, Rh, Ir and NiAl, derived from measurements (three are those of functionals that match molecular beams, one of them RPBE), the mean absolute error was 0.41 eV (46% of the mean size) in rev-vdW-DF2, 0.50 (55%) in r²SCAN+rVV10, 0.35 (39%) in optB88-vdW and 0.16 (18%) in RPBE. On average rev-vdW-DF2 put the 7 from the gas 0.56 eV (77%) too low, the 5 splittings on the surface 0.29 eV (31%) too low and the 3 recombinations 0.28 eV (22%) too high. In rev-vdW-DF2, 29 differences between them of over 0.2 eV (0.87 on average) were 58% off, and 86% had the right sign. So rev-vdW-DF2 missed our pass mark (0.2 eV and 25%, with differences under 50% off and 85% right in sign). RPBE met it. Trends between faces are barely tested. No measured case had a halogen, a precursor or a large ligand, or was on Mo or a silicide.", "A random 162 steps were searched again on PET-MAD alone, about three times as hard and from another seed. In rev-vdW-DF2 its top was over 0.1 eV lower (about 14% of a typical barrier) in 24, and that much higher in 11. Only 10 of the lower ones were converged saddles that lead to the products, and those were at most 0.5 eV lower.", "As a test of the program alone, VASP made r²SCAN+rVV10 single points on the same structures for 1099 steps of smaller fragments without spin. Its barriers differed from our DFT code's by a mean 0.004 eV (0.6% of their mean size), and by at most 0.03."], "outcome": "The top is a saddle that was converged on DFT's forces, with a negative curvature along its mode. DFT relaxations from its two sides gave the structures before and after it. Those could stop at 0.05 eV/Å, so either may be a shelf and no true minimum.", "top_above_the_reactants_eV": {"rev-vdW-DF2": 0.67, "r²SCAN+rVV10": 0.7, "optB88-vdW": 0.8, "RPBE": 0.84, "range": "0.17 eV, 23% of their mean size (0.13 eV without RPBE)"}, "reaction_energy_eV": {"rev-vdW-DF2": -0.04, "r²SCAN+rVV10": -0.05, "optB88-vdW": 0.02, "RPBE": -0.07, "range": "0.09 eV, of values near zero (0.07 eV without RPBE)", "signs": "too near zero to tell"}, "rates": {"about": "By transition-state theory, at kT/h over the highest in free energy of the top and the two sides, with no tunnelling, diffusion or count of equivalent paths. Where two fragments meet, a constant is per site, and is to be multiplied by both coverages. The adsorbate's atoms vibrate harmonically on a rigid slab, with imaginary modes and those under 50 cm⁻¹ raised to that, which understates the entropy of what is loosely bound.", "°C": [200, 300, 400], "forward": {"rev-vdW-DF2_zero_point_change_to_the_top_eV": -0.09, "rev-vdW-DF2_prefactor_over_the_top_at_300_°C_per_s": "1.6e+12", "log10_rate_constant_per_s": {"rev-vdW-DF2": [6.1, 7.2, 7.9], "r²SCAN+rVV10": [5.7, 6.9, 7.7], "optB88-vdW": [4.6, 6.0, 6.9], "RPBE": [4.2, 5.6, 6.6], "range": [1.9, 1.6, 1.3], "range_without_RPBE": [1.5, 1.2, 1.0]}}, "backward": {"rev-vdW-DF2_zero_point_change_to_the_top_eV": 0.01, "rev-vdW-DF2_prefactor_over_the_top_at_300_°C_per_s": "1.0e+12", "log10_rate_constant_per_s": {"rev-vdW-DF2": [4.3, 5.7, 6.6], "r²SCAN+rVV10": [3.8, 5.3, 6.3], "optB88-vdW": [3.5, 5.0, 6.0], "RPBE": [2.1, 3.9, 5.1], "range": [2.2, 1.8, 1.5], "range_without_RPBE": [0.8, 0.7, 0.6]}}}, "in_rev-vdW-DF2": {"apart": {"SiH3SiH2*": "Si to 2 Sc (×2); H to 1 Sc (×3)", "SiH2*": "Si to 4 Sc and 1 Si; H to 2 Sc (×2)", "SiH3*": "Si to 2 Sc; H to 1 Sc"}, "along_the_path": {"before": {"eV_against_the_top_on_the_structures_mesh": -0.27, "parting_Si1–Si4_Å": 2.33, "bonded": "Si to 2 Sc and 1 Si; H to 1 Sc (×4); Si to 2 Sc"}, "top": {"eV_against_the_top_on_the_structures_mesh": 0.0, "parting_Si1–Si4_Å": 2.65, "bonded": "Si to 3 Sc and 1 Si; H to 1 Sc (×3); Si to 2 Sc and 1 Si"}, "after": {"eV_against_the_top_on_the_structures_mesh": -0.22, "parting_Si1–Si4_Å": 3.27, "bonded": "Si to 2 Sc and 1 Si (×2); H to 1 Sc (×2); H to 2 Sc"}}, "at_the_top": {"bonds_to_the_slab_Å": {"Si1–Si(s)": [2.4], "Si1–Sc(s)": [2.71, 2.96, 3.26], "H2–Sc(s)": [2.05], "Si4–Si(s)": [2.65], "Si4–Sc(s)": [2.69, 2.73], "H6–Sc(s)": [1.96], "H7–Sc(s)": [1.96]}, "own_bonds_Å": {"Si1–H2": 1.67, "Si1–H3": 1.54, "Si1–Si4": 2.65, "Si4–H5": 1.5, "Si4–H6": 1.68, "Si4–H7": 1.66}, "bader_charge_e": -1.37, "bader_charges_e": {"Si1": 0.69, "H2": -0.66, "H3": -0.67, "Si4": 1.24, "H5": -0.65, "H6": -0.66, "H7": -0.67}, "work_function_eV": {"clean": 2.93, "with_it": 3.58}, "d_band_centre_of_the_bonded_atoms_when_clean_eV": 1.38, "largest_move_of_a_slab_atom_Å": 0.25, "wavenumbers_cm-1": "69i 142 186 200 243 286 349 410 419 470 597 649 719 1039 1176 1188 1233 1364 1418 1834 2108", "structure_Å": "Si1 0.00 0.00 1.69; H2 1.53 0.62 1.94; H3 -0.71 1.28 2.17; Si4 -2.09 -1.61 1.87; H5 -2.61 -2.09 3.19; H6 -1.09 -2.95 1.81; H7 -3.13 -0.31 1.92; Si(s) -0.48 0.14 -0.66; Sc(s) -0.71 2.74 0.08; Sc(s) 2.17 0.09 0.07; Sc(s) -0.27 -2.48 0.10; Si(s) -3.03 -2.62 -0.40; Sc(s) -3.16 0.08 0.01"}}, "run_times": ["a search for a fragment's poses with the learned potential PET-MAD (71 atoms): 90 s on 16 vCPUs (Intel Xeon).", "a search for a step's saddles with the learned potential PET-MAD (71 atoms): 1,002 s on 16 vCPUs (Intel Xeon).", "rev-vdW-DF2 search for a saddle and its ends in our DFT code, with the learned potential PET-MAD choosing the steps, 2 runs (71 atoms): 217 to 331 s each on 16 vCPUs (AMD EPYC).", "rev-vdW-DF2 relaxation of a slab in our DFT code (64 atoms): 66 s on 16 vCPUs (Intel Xeon).", "rev-vdW-DF2 single point on a slab in our DFT code, with a search for lower electronic states, 3 runs (64 to 71 atoms): 26 to 242 s each on 16 vCPUs (AMD EPYC, Intel Xeon).", "r²SCAN+rVV10 single point on a slab in our DFT code, with a search for lower electronic states, 2 runs (64 to 71 atoms): 99 to 303 s each on 16 vCPUs (AMD EPYC, Intel Xeon).", "optB88-vdW single point on a slab in our DFT code, with a search for lower electronic states, 2 runs (64 to 71 atoms): 34 to 63 s each on 16 vCPUs (AMD EPYC, Intel Xeon).", "RPBE single point on a slab in our DFT code, with a search for lower electronic states, 2 runs (64 to 71 atoms): 27 to 48 s each on 16 vCPUs (AMD EPYC, Intel Xeon).", "searches for saddles and their ends with a learned potential, and not DFT (71 atoms): 35 s on one shared H100.", "rev-vdW-DF2 force constants of an adsorbate by finite differences in our DFT code, 2 runs (71 atoms): 349 to 514 s each on 16 vCPUs (AMD EPYC, Intel Xeon)."]}